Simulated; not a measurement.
{"formula": "NaYTe4O10", "space_group": "P4_2/nbc", "property": "a calculation that gave no result", "of": "a U for most anions' p and metals' d shells, and the gap", "method": {"name": "ACBN0, starting from the crystal as relaxed in r²SCAN", "program": "Octopus 16.4", "in_general": "ACBN0 gives most anions' p shells and most metals' filled or filling d shells a U, from their Hartree–Fock energy, self-consistently in PBEsol without spin–orbit coupling. Its orbitals aren't orthogonalised, which can change gaps by 1 eV. A magnet starts from its ground state's order, and its orbitals' states aren't searched. On 67 crystals, four magnetic, our tests missed measured gaps by 0.5 eV on average, and by up to 2.4. Our own scripts read the gaps from them."}, "notes": ["Its times may leave out other runs that it had begun."], "structure": {"origin_choice": 2, "cell": {"a": 8.987, "c": 13.429}, "sites": [["Na", "4c", 0.25, 0.25, 0.25], ["Y", "4a", 0.25, 0.25, 0], ["Te", "16k", 0.0343, 0.5574, 0.1208], ["O", "8j", 0.5473, 0.5473, 0.25], ["O", "16k", 0.0299, 0.1245, 0.9477], ["O", "16k", 0.0936, 0.1695, 0.3716]], "relaxed_in": "r²SCAN", "starting_structure": "a measured one from the Crystallography Open Database"}, "notes_on_the_results": {"notes": ["The calculation was stopped at our limit on time or memory, which doesn't show that ACBN0 fails here."]}, "run_times": {"this_calculation": ["Octopus, PBEsol ACBN0 self-consistent DFT+U ground state, unfinished (64 atoms, 2×2×2 k-mesh, 54×54×80 real-space grid): 9.9 h on 60 vCPUs (Intel Xeon)."]}}